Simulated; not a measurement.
{"formula": "Au2Pb", "space_group": "Fd-3m", "property": "orbital make-up of the electronic states", "method": {"name": "r²SCAN, with Löwdin's projections of the states", "program": "our DFT code", "known_error": "In our tests on 61 crystals, our DFT code and VASP agreed within 0.05 eV on a centre and 1 point on a share nine times in ten, but another choice of orbitals often changes a share by 10 to 60% of itself, and typically moves a centre by 0.1 eV, or by 0.3 for an early metal's d and 0.7 for a metal's p."}, "notes": ["Our DFT code projects the states on free atoms' orbitals, made orthogonal by Löwdin's method, and our own script averages over energy, so counts and shares are approximate.", "A shell's centre is the mean energy of the middle 80% of its filled states, over all its element's atoms, and its marks are the means around their 10% and 90% points. Its count includes its share of the bonds, so a formally empty shell has one too.", "Energies are from the Fermi level, and states are counted down to −12 eV, or −17 for Pb 6s and Pb 6p. A shell may have gaps between its marks, so its centre is a mean and needn't be a level. Weight in a distant band can pull a mark far out, and the centre too.", "Densities of states are of both spins, and are converged to about 5%, except beside narrow peaks and in dips. Those at the Fermi level are averaged over about 0.1 eV, so beside a steep edge they take in its tail.", "The rest of the states lies in shells that aren't named, such as most elements' outer s, or in no orbital, as between the atoms. Most metals' empty p shells aren't projected on, so their neighbours' counts and shares take in part of that weight.", "These states are calculated without spin–orbit coupling, which would split Au 5d and Pb 6p.", "The remaining notes are on the crystal's structure and ground state.", "A real form can lie above another if it is made at high pressure or temperature. DFT can also misrank two forms, as r²SCAN puts rutile above anatase, and hcp Co above bcc."], "caution": "The crystal's structure or ground state is in some doubt; see the notes after the results.", "values": {"filled_shells": {"Au 5d": {"electrons_per_atom": 9.7, "centre_eV": -4.11, "lower_mark_eV": -5.8, "upper_mark_eV": -2.5}, "Pb 6s": {"electrons_per_atom": 1.9, "centre_eV": -7.9, "lower_mark_eV": -10.2, "upper_mark_eV": -2.7}, "Pb 6p": {"electrons_per_atom": 2.3, "centre_eV": -3.06, "lower_mark_eV": -7.5, "upper_mark_eV": -0.5}}, "states_at_the_fermi_level_per_eV_per_atom": 0.18, "mean_states_per_eV_per_atom_in_ranges_from_the_fermi_level": {"−1.5 to 0 eV": 0.47, "−0.3 to 0 eV": 0.22, "0 to 0.3 eV": 0.22, "0 to 1.5 eV": 0.27}, "shares_at_the_fermi_level_percent": {"Pb 6p": 42, "Au 5d": 14, "Pb 6s": 8, "the rest": 36}, "states_at_the_fermi_level_per_eV_per_atom_of_its_element": {"Au 5d": 0.039, "Pb 6s": 0.043, "Pb 6p": 0.22}}, "structure": {"origin_choice": 2, "cell": {"a": 8.043}, "sites": [["Au", "16c", 0, 0, 0], ["Pb", "8b", 0.375, 0.375, 0.375]], "relaxed_in": "r²SCAN", "starting_structure": "a measured one from the Crystallography Open Database"}, "ground_state": {"method": "r²SCAN", "program": "our DFT code", "energy_above_hull_meV_per_atom": 14, "magnetic_order": "none"}, "notes_on_the_results": {"notes": ["Within 1.5 eV of the Fermi level the density of states, per eV and atom and averaged over about 0.1 eV, is highest (1.29) at −0.85 eV. It stays above half of that from −0.97 to −0.48 eV. Within 1.5 eV of the Fermi level it is lowest (0.042) at −1.20 eV.", "The remaining notes are on the crystal's structure and ground state.", "Another structure of this formula, one from the Materials Project in space group Pbcn, lies 6 meV per atom below the crystal."]}, "run_times": {"this_property": ["Our DFT code, r²SCAN single point with density of states (6 atoms, 8×8×8 k-mesh, 14×14×14 k-mesh for the density of states): 17 s on 4 vCPUs (AMD EPYC)."]}}